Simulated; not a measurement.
{"material": "amorphous C₄₀Si₃₆N₂₄ at 2.122 g/cm³", "nominal_atomic_percent": {"C": 40.0, "N": 24.0, "Si": 36.0}, "how_its_cells_were_made": "Learned potentials (NEPs) cooled 6 melts of about 100 atoms (starting temperature 3500 to 4000 K) at 8 to 33 K/ps, at the stated density. Of several coolings of each, the amorphous one of lowest energy was annealed by the learned potential PET-MAD. The amorphous ones were 6 from NEP89. VASP, in r²SCAN+rVV10 without spin, then relaxed each glass's atoms at 0 K. Springs hindered gas molecules from forming while it was hot. The density is an input. So fast a quench leaves far more dangling bonds than a real film has, and the composition may really crystallise or unmix.", "cell": "Number 1 of 6. One cell's values scatter about the glass's.", "atoms_in_the_cell": {"C": 40, "N": 24, "Si": 36}, "structure": {"method": "A learned potential's quench, last relaxed in r²SCAN+rVV10 by our DFT code.", "cubic_cell_side_angstrom": 11.267, "positions_angstrom": {"C": [[2.98, 6.7, 0.75], [0.14, 8.93, 5.66], [1.8, 4.02, 5.67], [3.59, 2.55, 2.51], [8.42, 5.9, 8.13], [10.37, 9.33, 5.13], [3.62, 4.45, 10.12], [5.32, 8.36, 2.03], [2.85, 6.54, 2.16], [0.58, 3.46, 5.42], [0.62, 1.08, 11.18], [5.61, 3.72, 0.77], [6.71, 9.21, 6.17], [3.59, 3.62, 8.87], [10.67, 1.72, 7.74], [2.94, 4.09, 7.73], [5.93, 5.33, 4.78], [7.09, 6.31, 8.78], [2.79, 3.37, 6.54], [8.79, 7.15, 2.91], [6.26, 2.34, 3.15], [10.29, 6.14, 0.15], [9.27, 6.43, 3.92], [7.3, 10.17, 5.45], [3.47, 1.54, 3.48], [6.49, 5.53, 5.95], [2.71, 2.82, 1.44], [4.05, 7.94, 4.45], [6.51, 1.09, 3.08], [9.98, 6.15, 10.13], [1.51, 0.23, 10.61], [8.37, 8.52, 3.0], [9.48, 5.68, 4.95], [2.79, 9.8, 3.01], [9.44, 6.01, 8.98], [6.02, 8.44, 6.99], [10.78, 1.62, 9.02], [10.71, 1.51, 10.33], [5.34, 5.22, 3.6], [2.95, 7.59, 5.12]], "N": [[7.9, 0.57, 9.93], [10.15, 1.24, 5.38], [7.41, 10.38, 1.03], [9.11, 0.02, 3.24], [7.67, 7.55, 0.4], [11.0, 3.51, 1.17], [1.53, 6.66, 6.91], [3.46, 0.89, 8.08], [5.19, 7.28, 10.47], [8.99, 3.55, 6.19], [4.3, 6.3, 8.13], [1.85, 10.38, 3.39], [4.93, 0.81, 5.79], [6.72, 9.32, 9.67], [7.9, 2.97, 9.97], [2.25, 10.7, 10.09], [6.51, 5.2, 9.69], [8.69, 1.78, 1.17], [8.29, 4.62, 1.05], [1.81, 0.9, 5.66], [7.54, 1.4, 7.27], [2.35, 9.47, 7.53], [0.49, 1.45, 3.0], [9.52, 3.04, 3.44]], "Si": [[2.18, 5.66, 10.61], [4.32, 1.95, 9.22], [9.33, 3.35, 1.75], [2.54, 5.91, 8.1], [7.97, 0.46, 2.06], [5.78, 6.64, 7.33], [0.41, 5.09, 0.87], [1.93, 5.95, 5.3], [7.17, 8.7, 1.67], [4.0, 3.16, 0.11], [1.29, 6.06, 2.94], [10.12, 1.38, 3.68], [6.39, 0.2, 6.63], [7.08, 4.14, 11.02], [4.92, 0.6, 4.06], [8.71, 6.34, 1.15], [5.21, 3.67, 2.52], [1.76, 8.38, 6.46], [6.85, 7.62, 10.13], [4.58, 9.43, 3.44], [0.92, 2.2, 1.41], [4.86, 5.74, 9.7], [9.11, 1.89, 6.67], [1.84, 0.87, 3.9], [3.16, 10.47, 8.51], [8.82, 9.84, 4.26], [8.9, 1.76, 10.72], [8.31, 5.14, 6.37], [4.36, 7.8, 0.53], [7.36, 10.48, 10.63], [4.51, 6.82, 3.07], [3.33, 1.49, 6.44], [6.99, 1.8, 8.96], [10.11, 3.94, 4.86], [0.36, 1.76, 6.17], [5.61, 9.79, 8.28]]}}, "density": {"method": "It's an input.", "g_per_cm3": 2.12}, "pressure": {"method": "The static pressure at that density, in r²SCAN+rVV10 by our DFT code.", "known_error": "It was within 1.5 GPa of VASP's in 19 films. It depends on the quench, and isn't a prediction of a deposited film's stress.", "gpa": -4.6}, "thermal_conductivity": {"method": "Calculated by the harmonic theory of Allen and Feldman, in r²SCAN+rVV10 without spin, by our plane-wave PAW DFT code. That relaxed the cell's atoms again at its volume, to 0.003 eV/Å, and found its force constants by perturbation theory, at 500 eV and the k-point (¼, ¼, ¼). They were interpolated to 4×4×4 wavevectors. The long-ranged forces of the Born charges are left out in this cell, where the filled and empty levels at that k-point, which may be a defect's, lie within 0.5 eV, and the levels there are smeared by 0.05 eV. A mode's diffusivity sums its couplings to the others by the heat flux, and we gave that sum's delta function a Gaussian's standard deviation of 1.6 meV, which is four spacings of the lower half of the modes. The modes have Bose–Einstein statistics, and the structure is frozen at every temperature. Anharmonicity, the long free paths of sound waves, any electrons' heat and a film's interfaces are left out.", "known_error": "It failed its check, and can read far too low. For 17 films of silicon nitride, silicon and carbon at room temperature, it gave a median 0.7 of the measured value, and 0.4 to 1.0 for eight in ten. It told them apart no better than one constant does. Hydrogenated silicon came out at a third of the measured value, and a bulk diamond-like carbon at under a tenth. Three carbon films read 0.8 to 1.5 at room temperature, and 0.4 to 0.9 at 100 K.", "cautions": ["Some of these results are doubtful; see the notes after them."], "at_300_k_w_per_m_k": 0.924, "along_x_y_and_z_at_300_k_w_per_m_k": [0.853, 0.83, 1.09], "by_temperature_w_per_m_k": {"100 K": 0.395, "150 K": 0.608, "200 K": 0.756, "250 K": 0.856, "300 K": 0.924, "400 K": 1.01, "500 K": 1.05, "600 K": 1.08}, "notes_on_the_results": {"cautions": ["In this cell, halving or doubling the Gaussian changes the value at 100 K by 12%."]}}, "notes_on_the_results": {"remarks": ["The cells that count have small voids, as 3% of their volume lies over 2.5 Å from any atom."]}, "run_times": ["r²SCAN+rVV10 relaxation, perturbation theory and Allen–Feldman sums in our DFT code (100 atoms): 542 s on 16 vCPUs (AMD EPYC)."]}